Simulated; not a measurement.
{"formula": "LaPdBi", "space_group": "F-43m", "property": "the elastic constants, and the bulk, shear and Young's moduli", "method": {"name": "small strains, starting from the crystal as relaxed in r²SCAN", "program": "VASP 6.6.1", "run_in": "r²SCAN", "as_run": ["VASP strained the relaxed crystal, in r²SCAN."], "in_general": "The cell is strained slightly along each independent direction, its atoms are relaxed, and the elastic constants are read from the stresses, in the ground state's own method and magnetic order. The moduli are Hill's means for a dense polycrystal at 0 K. They say how a perfect crystal gives at first, and nothing of when it yields or breaks. Our DFT code, VASP or ABINIT gives the forces and stresses, and our own scripts fit the constants to them. Outside our DFT code they also relax the atoms, and they correct VASP's stress for its cutoff."}, "notes": ["VASP strained the relaxed crystal, in r²SCAN."], "structure": {"cell": {"a": 6.924}, "sites": [["La", "4a", 0, 0, 0], ["Pd", "4c", 0.25, 0.25, 0.25], ["Bi", "4b", 0.5, 0.5, 0.5]], "relaxed_in": "r²SCAN", "starting_structure": "a calculated one from the Materials Project"}, "values": {"bulk_modulus_in_GPa": 75, "shear_modulus_in_GPa": 35, "Young's_modulus_in_GPa": 90}, "notes_on_the_results": {"notes": ["Elastic constants in GPa (atoms relaxed under strains of about 1%): C₁₁ = 133, C₁₂ = 46.5, C₄₄ = 29.7.", "A polycrystal, by Hill's mean: bulk modulus 75.4 GPa, shear modulus 34.6 GPa, Young's modulus 90.0 GPa, Poisson's ratio 0.30."]}, "run_times": {"this_calculation": ["The learned potential PET-OMat, finite-difference Hessian to precondition DFT's relaxation, 2 runs (3 atoms): 10 to 11 s each on 4 vCPUs (Intel Xeon).", "VASP, r²SCAN relaxation in a fixed cell for the elastic constants, 2 runs (3 atoms, 15×15×15 k-mesh, 2 steps): 12 to 16 min each on 16 vCPUs (Intel Xeon).", "Together these used 7.4 vCPU-hours."]}}